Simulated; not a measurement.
{"film": "porous organosilicate glass (SiCOH) with two methyl groups to three Si", "guest": "Sb", "charge": "0", "method": "Plane-wave PAW DFT in our DFT code, at Γ, in fixed periodic cells with one added atom of the guest. Many starts were proposed by a learned potential, and r²SCAN found every structure here, with a cutoff of 330 eV, coarse grids and a held total spin. Energies are single points at those structures, with a free spin and the program's search for lower electronic states, in r²SCAN, r²SCAN+rVV10 and PBEsol at 570 eV, and in HSE06 and DD-PBE0 at 510 eV. (The cutoffs are smooth, and the program's warnings quote their upper ends, 10% higher.) Another method may prefer another site, spin or path than r²SCAN's. DD-PBE0 is PBE0 with 1/ε∞ of exact exchange, here 0.54. A full shell with a wide gap was tested for a magnetic state only in r²SCAN. There is no spin–orbit coupling, and no thermal or zero-point term. A cell's highest filled and lowest empty Kohn–Sham levels are given where they lie at the guest, shifted for its images, which can put them outside the gap.", "cells": "The film is modelled by 5 periodic cells, with no surface, which were chosen from 12 for a low energy and a wide gap. Each was built from chosen groups, with no dangling bond, by Wooten, Winer and Weaire's bond switching on our own rough springs, at a chosen 1.12 g/cm³ and around a pore about 1 nm wide, so its chemistry is assumed, and a deposited film has more defects. The learned potential PET-MAD-S 1.6 then relaxed each, with or without a brief anneal, and kept whichever of 50 or more local disturbances lowered it, and r²SCAN+rVV10 relaxed it to zero stress. This record uses 3 of them.", "check_against_measurements": "This film and charge haven't been checked. In the method's main check, which it missed, singly charged ions' barriers in SiO₂ and As₂Se₃ were about a quarter too low. Six looser comparisons were from 56% too low to 31% too high, and four disputed or doubtful measurements were missed by factors of 2 to 9.", "known_errors": "Cells' barriers scatter by a median 21% of their mean. A missed chain leaves a barrier too high, and a missed site too low. Searched twice as hard from another seed, 11 barriers under 2.8 eV moved by a mean of 7% (37% at worst). Higher ones are usually too high: 11 moved by a mean of 12% (39% at worst), mostly downwards. The RPA, at r²SCAN's structures, differed from 113 full shells' barriers by a mean of 4%, and VASP's r²SCAN from 14 barriers by 1%. In cells four times as large, 9 barriers at charge +1 moved by a mean of 1.4%, and 3 other saddles weren't found again. Real films have rarer and deeper traps, and other defects, than a few small cells do.", "film_alone": {"atoms_in_a_cell": {"Si": 27, "C": 18, "O": 45, "H": 54}, "density_g_per_cm3": 1.29, "r²SCAN_permittivity_at_Γ_as_a_median_of_three_cells": {"static": 2.59, "optical": 1.85}, "gap_at_Γ_eV": {"r²SCAN": 6.39, "r²SCAN+rVV10": 6.26, "PBEsol": 5.65, "HSE06": 7.02, "DD-PBE0": 10.24}}, "definitions": "A cell's barrier is the highest top on the lowest chain of hops found that takes the guest from its lowest site to a site at least 10 Å away, and counts from the lowest site. The search, in r²SCAN, pulled the guest from the low sites in many directions, ran elastic bands between some of them, converged the saddles that mattered, and relaxed to both sides of each. The other methods were run only at the first site and r²SCAN's one or two highest tops, so they can miss their own highest. It's that atom's own barrier, with no field and no other defect. The charge is the whole cell's, and the barrier has no correction for its images. The film's strain energy is that of its atoms as they stand, with the guest taken away, over the untouched film. Its lasting change compares the last site with the first, each emptied and relaxed. Two of the film's atoms count as bonded up to 0.33 Å over their covalent radii's sum, unless both are Si, Ge, B or P and they share two or more N, O or C neighbours. A bond is listed as broken or made only if their distance also changes by over 0.5 Å, and a metal's contacts with metals, Si or Ge aren't listed.", "this_charge's_mean_energy_over_the_stablest_at_mid-gap_eV": {"r²SCAN": 0.0, "HSE06": 0.0}, "mean_barrier_eV": {"r²SCAN": 2.28, "r²SCAN+rVV10": 2.28, "PBEsol": 2.3, "HSE06": 2.32, "DD-PBE0": 2.33}, "methods_spread_percent_of_r²SCAN's": 2, "methods_agree_on_the_cells'_order": true, "rates": {"about": "log₁₀ of the rate a second of such a move, from each method's mean barrier, with an assumed prefactor of 10¹³ a second, no field, and the film and the charge unchanged. An error of 0.2 eV is 1.5 powers of ten at 400 °C.", "100 °C": {"r²SCAN": -17.8, "r²SCAN+rVV10": -17.8, "PBEsol": -18.1, "HSE06": -18.3, "DD-PBE0": -18.5, "r²SCAN's_slowest_and_fastest_cells": [-18.8, -17.1]}, "400 °C": {"r²SCAN": -4.1, "r²SCAN+rVV10": -4.1, "PBEsol": -4.2, "HSE06": -4.4, "DD-PBE0": -4.4, "r²SCAN's_slowest_and_fastest_cells": [-4.6, -3.7]}}, "by_cell": {"cell 1": {"search": "100 pulls and 14 bands met 105 sites and 6 converged saddles, in 9,074 force calls, of which the last 3,750 gained little or nothing.", "barrier_eV": {"r²SCAN+rVV10": 2.42, "PBEsol": 2.74, "HSE06": 2.41, "DD-PBE0": 2.31}, "r²SCAN": {"lowest_site": {"film's_bonds_changed": {"broken": {"C–H": 1}}, "neighbours_Å": "H 1.72, C 2.17", "guest's_Bader_charge_e": 0.69, "cell's_moment_μB": 1.0, "guest's_Hirshfeld_moment_μB": 0.84, "highest_filled_level": {"over_the_film's_valence_edge_eV": 2.41, "share_on_the_guest": 0.69}, "lowest_empty_level": {"over_the_film's_valence_edge_eV": 4.29, "share_on_the_guest": 0.66}, "film's_strain_energy_eV": 4.75, "atoms_within_3.6_Å_of_the_guest_xyz": "H 0.86 1.48 0.05; C 1.08 -0.71 -1.75; H 0.92 -1.79 -1.81; H 2.15 -0.55 -1.56; Si 0.61 0.11 -3.32; H 0.50 -3.21 1.11"}, "highest_top": {"distance_from_the_lowest_site_Å": 6.4, "film's_bonds_changed_since_then": "none", "neighbours_Å": "H 1.72", "guest's_Bader_charge_e": 0.36, "cell's_moment_μB": 1.0, "guest's_Hirshfeld_moment_μB": 1.79, "highest_filled_level": {"over_the_film's_valence_edge_eV": 1.91, "share_on_the_guest": 0.69}, "lowest_empty_level": {"over_the_film's_valence_edge_eV": 4.07, "share_on_the_guest": 0.73}, "film's_strain_energy_eV": 4.52, "atoms_within_3.6_Å_of_the_guest_xyz": "H 1.64 -0.44 0.24; H 1.65 2.27 1.14; H 1.47 -2.25 -1.73; H 0.91 -1.13 -2.97; H -2.23 1.62 1.85; H -3.30 0.57 0.91"}, "hops": [{"top_is": "the highest point of a pull or a band, as no saddle converged", "neighbours_at_the_top_Å": "H 1.72", "next_site_eV": 0.01, "neighbours_there_Å": "H 1.72, C 2.18", "guest_moves_Å": 13.1, "film's_largest_move_Å": 3.5, "lesser_sites_passed": 2}], "film's_bonds_changed_at_the_end": "none", "lasting_change_in_the_film_eV": 0.0}}, "cell 2": {"search": "6 paths that a learned potential proposed, 104 pulls (4 of them drawing together atoms of the film that had lost a bond) and 5 bands met 105 sites and 12 converged saddles, in 7,675 force calls, of which the last 3,846 gained little or nothing.", "barrier_eV": {"r²SCAN": 2.27, "r²SCAN+rVV10": 2.24, "PBEsol": 2.07, "HSE06": 2.27, "DD-PBE0": 2.35}, "r²SCAN": {"lowest_site": {"film's_bonds_changed": {"broken": {"Si–C": 1}}, "neighbours_Å": "C 2.17, Si 2.57", "guest's_Bader_charge_e": 0.32, "cell's_moment_μB": 1.0, "guest's_Hirshfeld_moment_μB": 0.81, "highest_filled_level": {"over_the_film's_valence_edge_eV": 2.19, "share_on_the_guest": 0.7}, "lowest_empty_level": {"over_the_film's_valence_edge_eV": 3.98, "share_on_the_guest": 0.65}, "film's_strain_energy_eV": 4.23, "atoms_within_3.6_Å_of_the_guest_xyz": "C -2.10 -0.13 -0.54; Si -0.54 0.08 2.51; H -2.19 -0.08 -1.62; H -2.50 -1.08 -0.18; H -2.64 0.70 -0.09; H 0.65 -3.25 0.12; O 0.77 -0.38 3.34; O -0.95 1.58 2.98; O -1.79 -0.89 2.89; H 2.82 -1.59 1.44; H 3.06 1.14 1.40; H -1.68 -2.89 1.23"}, "highest_top": {"distance_from_the_lowest_site_Å": 1.3, "film's_bonds_changed_since_then": {"made": {"Si–C": 1}}, "neighbours_Å": "Si 2.76", "guest's_Bader_charge_e": 0.05, "cell's_moment_μB": 1.0, "guest's_Hirshfeld_moment_μB": 0.78, "highest_filled_level": {"over_the_film's_valence_edge_eV": 3.07, "share_on_the_guest": 0.63}, "lowest_empty_level": {"over_the_film's_valence_edge_eV": 4.06, "share_on_the_guest": 0.61}, "film's_strain_energy_eV": 1.43, "atoms_within_3.6_Å_of_the_guest_xyz": "H -2.18 -0.25 -0.72; C -2.31 -0.74 0.25; Si -1.60 -0.55 2.18; H 2.64 0.39 1.03; H -2.56 -1.78 0.07; O -0.30 -1.20 2.90; H 1.81 -2.42 1.12; H -3.17 -0.18 0.65; H -0.15 2.23 -2.72; O -2.01 0.90 2.76"}, "hops": [{"top_eV": 2.27, "neighbours_at_the_top_Å": "Si 2.76", "next_site_eV": 0.43, "neighbours_there_Å": "none (the nearest is H at 3.43)", "guest_moves_Å": 3.6, "film's_largest_move_Å": 3.5}, {"top_eV": 0.8, "neighbours_at_the_top_Å": "none (the nearest is H at 2.91)", "next_site_eV": 0.43, "neighbours_there_Å": "none (the nearest is H at 3.43)", "guest_moves_Å": 12.7, "film's_largest_move_Å": 0.0, "lesser_sites_passed": 6}], "film's_bonds_changed_at_the_end": {"made": {"Si–C": 1}}, "lasting_change_in_the_film_eV": 0.0}}, "cell 3": {"search": "12 paths that a learned potential proposed, 105 pulls (3 of them drawing together atoms of the film that had lost a bond) and 6 bands met 137 sites and 28 converged saddles, in 10,752 force calls, of which the last 3,784 gained little or nothing.", "barrier_eV": {"r²SCAN": 2.23, "r²SCAN+rVV10": 2.18, "PBEsol": 2.07, "HSE06": 2.28, "DD-PBE0": 2.34}, "r²SCAN": {"lowest_site": {"film's_bonds_changed": {"broken": {"Si–C": 1}}, "neighbours_Å": "C 2.18, Si 2.58", "guest's_Bader_charge_e": 0.37, "cell's_moment_μB": 1.0, "guest's_Hirshfeld_moment_μB": 0.82, "highest_filled_level": {"over_the_film's_valence_edge_eV": 2.39, "share_on_the_guest": 0.74}, "lowest_empty_level": {"over_the_film's_valence_edge_eV": 4.22, "share_on_the_guest": 0.69}, "film's_strain_energy_eV": 4.24, "atoms_within_3.6_Å_of_the_guest_xyz": "C -1.93 0.28 -0.99; Si -0.12 -2.57 -0.24; H -2.15 1.35 -1.02; H -1.88 -0.12 -2.00; H -2.71 -0.24 -0.44; O -1.39 -2.99 -1.15; O -0.32 -3.33 1.18; O 1.21 -3.20 -0.94; H -2.65 0.08 2.38; O 0.76 -1.78 3.01"}, "highest_top": {"distance_from_the_lowest_site_Å": 0.9, "film's_bonds_changed_since_then": {"made": {"Si–C": 1}}, "neighbours_Å": "H 2.30, Si 2.74", "guest's_Bader_charge_e": 0.09, "cell's_moment_μB": 1.0, "guest's_Hirshfeld_moment_μB": 0.84, "highest_filled_level": {"over_the_film's_valence_edge_eV": 3.21, "share_on_the_guest": 0.62}, "lowest_empty_level": {"over_the_film's_valence_edge_eV": 4.17, "share_on_the_guest": 0.71}, "film's_strain_energy_eV": 1.29, "atoms_within_3.6_Å_of_the_guest_xyz": "H -2.18 0.27 -0.68; C -2.19 -0.79 -0.95; Si -1.12 -2.45 -0.52; H -2.34 -0.83 -2.03; O 0.27 -3.08 -1.11; H -3.04 -1.20 -0.40; O -1.47 -2.91 1.00; O 2.71 -2.32 -0.31"}, "hops": [{"top_eV": 2.23, "neighbours_at_the_top_Å": "H 2.30, Si 2.74", "next_site_eV": 0.4, "neighbours_there_Å": "none (the nearest is H at 3.63)", "guest_moves_Å": 3.9, "film's_largest_move_Å": 3.8}, {"top_eV": 2.1, "neighbours_at_the_top_Å": "O 2.57", "next_site_eV": 0.39, "neighbours_there_Å": "none (the nearest is H at 3.64)", "guest_moves_Å": 9.1, "film's_largest_move_Å": 0.1, "lesser_sites_passed": 3}], "film's_bonds_changed_at_the_end": {"made": {"Si–C": 1}}, "lasting_change_in_the_film_eV": 0.0}}}, "doubts": ["Some of these results are doubtful; see the notes after them."], "notes_on_the_results": {"doubts": ["At the highest top in cell 1, in r²SCAN, r²SCAN+rVV10, PBEsol, HSE06 and DD-PBE0, much of the spin lies in the film, away from the guest.", "The highest top in cell 1 is the highest point of a pull or a band, as no saddle converged, so it's rough, and more often too high than too low."]}, "run_times": ["further relaxations at one charge, in r²SCAN at the searches' cutoff, in our DFT code, 3 runs (145 atoms): 220 to 305 s each on one H100.", "a stretch of the search for hops, in r²SCAN at the searches' cutoff, in our DFT code, 5 runs (145 atoms): 789 to 2,679 s each on one H100.", "single points in r²SCAN, with the search for lower states, in our DFT code, 6 runs (144 to 145 atoms): 292 to 1,603 s each on 8 vCPUs (AMD EPYC, Intel Xeon).", "single points in r²SCAN, then r²SCAN+rVV10, then PBEsol, with the search for lower states, in our DFT code, 7 runs (145 atoms): 197 to 1,303 s each on 8 vCPUs (AMD EPYC, Intel Xeon).", "single points in HSE06, then DD-PBE0, with the search for lower states, in our DFT code, 7 runs (145 atoms): 27 to 53 s each on one H100.", "relaxations of the film with the guest taken out, in r²SCAN at the searches' cutoff, in our DFT code, 3 runs (144 atoms): 235 to 361 s each on 4 vCPUs (AMD EPYC, AMD EPYC 9755).", "searches for saddles and their ends with a learned potential, and not DFT, 4 runs (145 atoms): 675 to 892 s each on one shared H100.", "saddles from proposed paths, in r²SCAN at the searches' cutoff, in our DFT code, 2 runs (145 atoms): 435 to 1,291 s each on one H100."]}